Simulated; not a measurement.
{"material": "amorphous BaO on Si", "family": "amorphous insulators on silicon, germanium and other cubic channels", "design": {"channel": "Si", "host": "Ba", "guest": null, "share": 0.3, "nitrogen": 0}, "what": "band alignment of amorphous BaO and Si(001), as the mean of 8 stacks", "method": "A stack is periodic, with two abrupt interfaces on Si(001), and has no native oxide, interlayer or hydrogen. No fixed charge is added. The insulator has just enough extra anions to take the electrons of the faces' cut bonds. The insulator was melted and quenched between the faces by the learned potential PET-MAD, with every mass set to 25 u, under restraints that keep the channel whole, its back bonds free of anions, the anions apart and the film unpolarised. Then r²SCAN relaxed it for up to about eight steps at one k-point, with the channel's inner planes held, and lined up the two sides by the potentials at their atoms. The insulator's edges are medians over 4 cells of the glass alone, which PET-MAD quenched and r²SCAN relaxed. They are from PBE0 with 1/ε∞ of exact exchange, in one snapshot of PET-MAD's zero-point and 300 K vibrations. The channel's edges are HSE06's at r²SCAN's lattice, with the valence edge raised as spin–orbit coupling raises r²SCAN's. The code is our DFT code, but for the channel's lattice and spin–orbit shift and the glass's ε∞, which are VASP's. VASP is version 6.6.1, in our patched build r9 for the channel, and our patched build r10 for the permittivity. Stacks and cells of the glass are tested by their structures, with limits of our own, and those that fail are left out of the means. A stack fails if no chain of bonds leads through its insulator, if it holds a molecule of N₂, or if it partly crystallised. A cell of the glass fails for either of the last two reasons, and also counts as partly crystallised if neighbouring cations' bond-order vectors q₆ overlap by over 0.5 on average. One with a bond between two anions is also run in r²SCAN on 2×2×2 k-points, and fails unless it has a gap of at least 0.5 eV there. Any that fail several tests are counted under only one. The method's own check against measurements was made without these tests. PET-MAD gives forces in two ways, as the gradient of its energy and by a quicker direct prediction, which needn't agree with it. The glass alone was quenched with the gradient. The stacks, and the glasses in the method's own check against measurements, were quenched with the direct forces. On average, the middles of the stacks' films are 84% as dense as the glass. In 1 of the 8 stacks that count, the potential bends inside the channel as if that had lost electrons to the film. The optical permittivity is from r²SCAN in VASP.", "check_against_measurements": {"summary": "This method failed its check, against internal photoemission from one group on 12 channels and photoemission from seven groups on silicon. Between channels, a change in the insulator's conduction edge over the channel's valence edge was 0.68 eV off (root mean square), where 0.5 was allowed and predicting no change gives 0.70. A change of insulator was 0.69 eV off for electrons, against 0.64, and 0.87 for holes, against 0.92. Without silica, both were about twice as far off as predicting no change. Against internal photoemission, the conduction edges of insulators other than silica lay 0.5 eV too low on silicon, on average, and 0.5 eV too high on germanium. Barriers for holes were 0.7 eV too high on average, and Al₂O₃'s and HfO₂'s on silicon 0.9 to 2.3 eV too high. Nine of the alloy channels weren't compared, SiGe among them. The channel's gap, which the barrier for electrons subtracts, is unchecked, as are the density, the permittivity and the bonds.", "properties": {}}, "caveats": ["The potential feels no long-range field, and it sets where the ions near the interface end up, and so the interface's dipole. Melting eight pairs again in r²SCAN moved their mean barriers by up to 0.7 eV, and the standard errors leave that out.", "A stack has a gap if r²SCAN gives it over 0.3 eV at its one k-point. The others are averaged in, and the mean is unsound if they are the majority.", "By our own rule, a cell is partly crystallised if its cations' strongest Bragg peak is over half a perfect crystal's. Glassy ones have 0.15 to 0.4 of it, and some lie between.", "The hybrid's gaps of these glasses can miss those of real films by about 2 eV either way. Silica's is 9.9 eV against a measured 8.9 (Afanas'ev and Stesmans, 2000)."], "percent_of_stacks_with_a_gap": 50.0, "channel_gap_ev": 1.117, "values": {"electron_barrier_ev": 0.726, "hole_barrier_ev": 2.127, "insulator_gap_ev": 3.97, "density_g_cm3": 5.281, "optical_permittivity": 3.736}, "standard_errors_of_sampling": {"electron_barrier_ev": 0.217, "hole_barrier_ev": 0.149, "insulator_gap_ev": 0.14, "density_g_cm3": 0.078, "optical_permittivity": 0.028}, "standard_deviation_between_stacks_ev": 0.416, "with_the_glass_edges_from": {"r2scan": {"electron_barrier_ev": 0.206, "hole_barrier_ev": 1.093}, "hse06": {"electron_barrier_ev": 0.383, "hole_barrier_ev": 1.769}, "dielectric_dependent_pbe0_at_rest": {"electron_barrier_ev": 0.754, "hole_barrier_ev": 2.272}}, "tests_of_the_structures": {"stacks": {"calculated": 10, "passed": 8, "partly_crystallised": 2}, "cells_of_the_glass": {"calculated": 6, "passed": 4, "partly_crystallised": 2}}, "definitions": "The barrier for holes is the channel's valence edge less the insulator's, and that for electrons is the insulator's conduction edge less the channel's. By our own rule, the glass's valence edge passes over one filled level for every 20 anions, which in oxides usually puts it 0.2 to 0.7 eV under the highest, and with nitrogen can put it further. Its conduction edge passes over up to as many empty levels that are spread over fewer than ten atoms.", "run_times": ["r²SCAN and HSE06 on the channel's crystal in our DFT code (8 atoms): 26 s on 16 vCPUs (Intel Xeon).", "melt and quench of the insulator on the channel with PET-MAD, 10 runs (202 atoms): 509 to 1,329 s each on 16 vCPUs (AMD EPYC, Intel Xeon).", "r²SCAN relaxation of the stack in our DFT code, 10 runs (202 atoms): 204 to 875 s each on 16 vCPUs (AMD EPYC, Intel Xeon).", "melt, quench and vibrations of the glass with PET-MAD, on its energy's gradient, 6 runs (88 atoms): 2,094 to 2,319 s each on 4 vCPUs (AMD EPYC).", "r²SCAN relaxation of the glass in our DFT code, 6 runs (88 atoms): 248 to 737 s each on 16 vCPUs (AMD EPYC).", "levels of the glass in our DFT code, once with HSE06 and twice with dielectric-dependent PBE0, 6 runs (88 atoms): 301 to 802 s each on 16 vCPUs (AMD EPYC, Intel Xeon)."]}